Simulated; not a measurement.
{"formula": "K2TaF7", "space_group": "Pnma", "property": "Bader charges", "method": {"name": "r²SCAN, with Bader's analysis of the density", "program": "our DFT code", "known_error": "In our tests on over 100 crystals, our DFT code's and VASP's mean charges of an element differed by 0.01 e in the median, and by about 0.3 e at most, in perchlorates, where our DFT code's match a calculation with all the electrons."}, "notes": ["A Bader charge is not an oxidation state: in a salt it's usually smaller, and in an alloy it also counts how the atoms share the space.", "Our own script averages the atoms' charges, and gives any maximum of the density on a bond between two like atoms of a non-metal or metalloid to those atoms.", "The values leave out spin–orbit coupling.", "The remaining notes are on the crystal's structure and ground state.", "A real form can lie above another if it is made at high pressure or temperature. DFT can also misrank two forms, as r²SCAN puts rutile above anatase, and hcp Co above bcc.", "The gap of a halide in r²SCAN is typically 25 to 35% too narrow, by our tests."], "caution": "The crystal's structure or ground state is in some doubt; see the notes after the results.", "values": {"mean_charges_e": {"K": 0.92, "Ta": 3.27, "F": -0.73}, "mean_basin_volumes_Å3": {"K": 19.2, "Ta": 8.6, "F": 15.3}}, "structure": {"cell": {"a": 9.538, "b": 5.79, "c": 11.602}, "sites": [["K", "4c", 0.0752, 0.25, 0.1519], ["K", "4c", 0.1286, 0.25, 0.5332], ["Ta", "4c", 0.2627, 0.25, 0.8535], ["F", "4c", 0.3334, 0.25, 0.0149], ["F", "8d", 0.0807, 0.5306, 0.3474], ["F", "8d", 0.1361, 0.0303, 0.9283], ["F", "8d", 0.2147, 0.0446, 0.7265]], "relaxed_in": "r²SCAN", "starting_structure": "a measured one from the Crystallography Open Database"}, "ground_state": {"method": "r²SCAN", "program": "our DFT code", "energy_above_hull_meV_per_atom": 12, "magnetic_order": "none"}, "notes_on_the_results": {"notes": ["The basins leave out 4% of the cell, where the density is under 0.001 electrons per bohr³.", "The remaining notes are on the crystal's structure and ground state.", "Its volume ends 7% smaller than in the measured structure from which it began, which is beyond the usual error.", "The crystal lies 12 meV per atom above another structure of this formula, a measured one (COD 1530889) in space group P2_1/c."]}, "run_times": {"this_property": ["Our DFT code, r²SCAN single point with Bader charges (40 atoms, 60 k-points): 17 s on 16 vCPUs (AMD EPYC)."]}}